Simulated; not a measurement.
{"formula": "NiP2", "space_group": "Pnnm", "property": "electric field gradients and quadrupole couplings", "method": {"name": "r²SCAN", "program": "our DFT code", "known_error": "In our tests on 74 crystals, 83 quadrupole couplings of various elements lay typically 10% from the measured ones, and within 25% four times in five, though small ones can be far off."}, "notes": ["The gradients are for atoms at rest. Vzz is the tensor's principal value of largest size. A coupling is the size of eQVzz/h, for the isotope's tabulated quadrupole moment Q (Stone, IAEA, INDC(NDS)-0833, 2021).", "The gradient at Ni is less sure than the known error says. In our repeats of gradients over 0.3 × 10²¹ V/m² that passed our other checks, our DFT code's and VASP's sizes differed by over a quarter at 17 of 48 sites of Ni and 12 of 44 of Ir, against 4% of all others."], "caution": "Some of these results are doubtful; see the notes after them.", "structure": {"cell": {"a": 4.364, "b": 5.449, "c": 3.461}, "sites": [["Ni", "2a", 0, 0, 0], ["P", "4g", 0.2002, 0.3789, 0]], "relaxed_in": "r²SCAN", "starting_structure": "a calculated one from the Alexandria database"}, "values": {"sites": {"Ni": {"Vzz_1e21_V_per_m2": 1.28, "asymmetry": 0.1, "Vzz_axis": "at 50° to its shortest bond (to P)", "isotope": "61Ni", "quadrupole_coupling_size_MHz": 5.01, "highest_NQR_line_MHz": 2.51}, "P": {"Vzz_1e21_V_per_m2": 2.67, "asymmetry": 0.47}}}, "ground_state": {"method": "r²SCAN", "program": "our DFT code", "energy_above_hull_meV_per_atom": 0, "magnetic_order": "none"}, "notes_on_the_results": {"notes": ["Among the atoms of Ni, Vzz lies along 2 different directions.", "By Löwdin's projections, Ni's d orbitals hold 8.71 electrons, and dxy + dx²−y² − (dxz + dyz)/2 − dz² is +0.03, with z along the axis of Vzz. These counts move charge from anions to cations, so they compare only between sites with like neighbours, and to about 0.03 electron. A positive imbalance makes Vzz more positive, but uneven p orbitals, which aren't counted, often outweigh it.", "At P, a coarser mesh of k-points may change the gradient by up to a quarter, or by 0.04 × 10²¹ V/m² where it is small."]}, "run_times": {"this_property": ["Our DFT code, r²SCAN single point with electric field gradients (6 atoms, 4,760 k-points): 18 s on 16 vCPUs (Intel Xeon).", "Our DFT code, r²SCAN single point with electric field gradients (6 atoms, 2,268 k-points): 41 s on 4 vCPUs (Intel Xeon).", "Our DFT code, r²SCAN single point (6 atoms, 1,078 k-points): 22 s on 4 vCPUs (Intel Xeon).", "Together these used 9.0 vCPU-minutes."]}}